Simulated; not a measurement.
{"formula": "Zr2TaMo3", "space_group": "R-3m", "property": "electric field gradients and quadrupole couplings", "method": {"name": "r²SCAN", "program": "dft", "known_error": "In our tests on 74 crystals, 83 quadrupole couplings of various elements lay typically 10% from the measured ones, and within 25% four times in five, though small ones can be far off."}, "notes": ["The gradients are for atoms at rest. Vzz is the tensor's principal value of largest size. A coupling is the size of eQVzz/h, for the isotope's tabulated quadrupole moment Q (Stone, IAEA, INDC(NDS)-0833, 2021).", "Spin–orbit coupling is left out, which can move the gradients at and beside Ta. In our tests it moved some heavy elements' by next to nothing, and Bi's in Bi₂Se₃ by over half."], "caution": "Some of these results are doubtful; see the notes after them.", "structure": {"cell": {"a": 5.369, "c": 13.501}, "sites": [["Zr", "6c", 0, 0, 0.3759], ["Ta", "3a", 0, 0, 0], ["Mo", "9d", 0.5, 0, 0.5]], "relaxed_in": "r²SCAN", "starting_structure": "a guess, made by putting other elements into another crystal's structure, and relaxing or resizing it with learned potentials"}, "values": {"sites": {"Zr": {"Vzz_1e21_V_per_m2": 0.88, "asymmetry": 0.0, "isotope": "91Zr", "quadrupole_coupling_size_MHz": 3.73, "highest_NQR_line_MHz": 1.12}, "Ta": {"Vzz_1e21_V_per_m2": -5.81, "asymmetry": 0.0, "isotope": "181Ta", "quadrupole_coupling_size_MHz": 445, "highest_NQR_line_MHz": 95.4}, "Mo": {"Vzz_1e21_V_per_m2": 1.85, "asymmetry": 0.25, "Vzz_axis": "at 33° to its shortest bond (to Mo)", "isotope": "95Mo", "quadrupole_coupling_size_MHz": 0.985, "highest_NQR_line_MHz": 0.292}}}, "ground_state": {"method": "r²SCAN", "program": "dft", "energy_above_hull_meV_per_atom": 0, "magnetic_order": "none"}, "notes_on_the_results": {"notes": ["At Mo, a coarser mesh of k-points changes the gradient by 5%.", "By Löwdin's projections, Mo's d orbitals hold 5.38 electrons, and dxy + dx²−y² − (dxz + dyz)/2 − dz² is −0.02, with z along the axis of Vzz. These counts move charge from anions to cations, so they compare only between sites with like neighbours, and to about 0.03 electron. A positive imbalance makes Vzz more positive, but uneven p orbitals, which aren't counted, often outweigh it.", "At Zr and Ta, a coarser mesh of k-points may change the gradient by up to a quarter, or by 0.04 × 10²¹ V/m² where it is small."]}, "run_times": {"this_property": ["r²SCAN single point with electric field gradients (6 atoms, 15×15×15 k-mesh): 13 s on 16 vCPUs (AMD EPYC).", "r²SCAN single point with electric field gradients (6 atoms, 12×12×12 k-mesh): 19 s on 4 vCPUs (AMD EPYC).", "r²SCAN single point (6 atoms, 9×9×9 k-mesh): 16 s on 4 vCPUs (Intel Xeon).", "Together these used 5.8 vCPU-minutes."]}}